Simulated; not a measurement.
{"formula": "Ti2Co2BiSb", "space_group": "Pm", "property": "Mössbauer parameters", "of": {"nucleus": "121Sb"}, "method": {"name": "r²SCAN", "program": "dft", "known_error": "In our tests its isomer shifts missed 16 measured ones by 0.5 mm/s on average, and its quadrupole couplings missed 83 measured ones of various elements, three of them Sb's, by 10% in the median."}, "notes": ["The parameters are for atoms at rest. Velocities are for the γ ray of 37.13 keV. The coupling is eQVzz, for the ground level's tabulated quadrupole moment Q of −543 mb (Stone, IAEA, INDC(NDS)-0833, 2021). A site's number counts its element's sites in the structure's order.", "The isomer shift is against InSb, from the density at the nucleus by a straight line that is fitted to the measured shifts of 16 sites. In our tests that line put InSb itself at +0.47 mm/s, and not at zero. How well it ranks similar crystals hasn't been tested.", "Spin–orbit coupling is left out, which can move the gradients at and beside Bi and Sb. In our tests it moved some heavy elements' by next to nothing, and Bi's in Bi₂Se₃ by over half.", "The remaining notes are on the crystal's structure and ground state.", "r²SCAN puts the magnetic metals Cr, Fe and Co too low in energy beside many of their compounds, so one that has been made can seem unstable, most of all where that element is among its competing phases."], "caution": "The crystal's structure or ground state is in some doubt; see the notes after the results.", "structure": {"cell": {"a": 10.252, "b": 4.182, "c": 10.267, "beta": 109.5}, "sites": [["Ti", "1a", 0, 0, 0], ["Ti", "1a", 0.2448, 0, 0.7509], ["Ti", "1a", 0.4966, 0, 0.5038], ["Ti", "1a", 0.7462, 0, 0.2584], ["Ti", "1b", 0.1218, 0.5, 0.3845], ["Ti", "1b", 0.3713, 0.5, 0.1278], ["Ti", "1b", 0.6197, 0.5, 0.8759], ["Ti", "1b", 0.8744, 0.5, 0.6261], ["Co", "1a", 0.0015, 0, 0.752], ["Co", "1a", 0.2444, 0, 0.5075], ["Co", "1a", 0.5018, 0, 0.2585], ["Co", "1a", 0.7463, 0, 0.0022], ["Co", "1b", 0.1236, 0.5, 0.1221], ["Co", "1b", 0.3678, 0.5, 0.8736], ["Co", "1b", 0.6161, 0.5, 0.6236], ["Co", "1b", 0.8725, 0.5, 0.3853], ["Bi", "1a", 0.2466, 0, 0.2548], ["Bi", "1a", 0.4962, 0, 0.0034], ["Bi", "1a", 0.7476, 0, 0.7519], ["Bi", "1b", 0.873, 0.5, 0.1297], ["Sb", "1a", 0.9965, 0, 0.504], ["Sb", "1b", 0.1225, 0.5, 0.876], ["Sb", "1b", 0.371, 0.5, 0.6283], ["Sb", "1b", 0.6213, 0.5, 0.3796]], "relaxed_in": "r²SCAN", "starting_structure": "a calculated one from the Open Quantum Materials Database"}, "values": {"sites": {"Sb1": {"isomer_shift_mm_per_s": 3.05, "quadrupole_coupling_mm_per_s": 0.26, "Vzz_1e21_V_per_m2": -0.58, "asymmetry": 0.26, "Vzz_axis": "at 15° to its shortest bond (to Co)"}, "Sb2": {"isomer_shift_mm_per_s": 3.04, "quadrupole_coupling_mm_per_s": 0.58, "Vzz_1e21_V_per_m2": -1.32, "asymmetry": 0.3, "Vzz_axis": "at 15° to its shortest bond (to Co)"}, "Sb3": {"isomer_shift_mm_per_s": 3.01, "quadrupole_coupling_mm_per_s": -0.64, "Vzz_1e21_V_per_m2": 1.47, "asymmetry": 0.23, "Vzz_axis": "along b"}, "Sb4": {"isomer_shift_mm_per_s": 3.03, "quadrupole_coupling_mm_per_s": -0.79, "Vzz_1e21_V_per_m2": 1.81, "asymmetry": 0.21, "Vzz_axis": "at 86° to its shortest bond (to Co)"}}, "mean_isomer_shift_mm_per_s": 3.03}, "ground_state": {"method": "r²SCAN", "program": "dft", "energy_above_hull_meV_per_atom": 2, "magnetic_order": "none"}, "notes_on_the_results": {"notes": ["By Löwdin's projections, Sb2's valence shell holds 1.54 s and 3.84 p electrons, of which the p orbital along the axis of Vzz holds 1.29 electrons, and the two across it 1.28 each on average; Sb3's valence shell holds 1.54 s and 3.85 p electrons, of which the p orbital along the axis of Vzz holds 1.28 electrons, and the two across it 1.28 each on average; Sb4's valence shell holds 1.54 s and 3.84 p electrons, of which the p orbital along the axis of Vzz holds 1.28 electrons, and the two across it 1.28 each on average. These counts move charge from anions to cations, so they compare only between sites with like neighbours, and to about 0.03 electron. In our tests an imbalance of under 0.2 electron followed the gradient poorly. In a few test crystals an s electron was worth about −19 mm/s of shift, and a p electron +1.", "The remaining notes are on the crystal's structure and ground state.", "Without spin–orbit coupling, a narrow gap in r²SCAN of a compound of Sb, Te, Hg or Tl can be too wide as well as too narrow."]}, "run_times": {"this_property": ["r²SCAN single point with electric field gradients (24 atoms, 100 k-points): 40 s on 16 vCPUs (AMD EPYC).", "r²SCAN single point (24 atoms, 100 k-points): 60 s on 16 vCPUs (AMD EPYC).", "Together these used 27 vCPU-minutes."]}}